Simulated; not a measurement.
{"formula": "MgIrAl2", "space_group": "Cmcm", "property": "electric field gradients and quadrupole couplings", "method": {"name": "r²SCAN", "program": "dft", "known_error": "These runs use's own PAW data, which differ from the ground state's."}, "notes": ["The gradients are for atoms at rest. Vzz is the tensor's principal value of largest size. A coupling is the size of eQVzz/h, for the isotope's tabulated quadrupole moment Q (Stone, IAEA, INDC(NDS)-0833, 2021).", "Spin–orbit coupling is left out, which can move the gradients at and beside Ir. In our tests it moved some heavy elements' by next to nothing, and Bi's in Bi₂Se₃ by over half."], "caution": "Some of these results are doubtful; see the notes after them.", "structure": {"cell": {"a": 3.958, "b": 9.354, "c": 7.329}, "sites": [["Mg", "4c", 0, 0.0591, 0.25], ["Ir", "4c", 0, 0.7736, 0.25], ["Al", "8f", 0, 0.3485, 0.057]], "relaxed_in": "r²SCAN", "starting_structure": "a calculated one from the Alexandria database"}, "values": {"sites": {"Mg": {"Vzz_1e21_V_per_m2": -2.93, "asymmetry": 0.95, "isotope": "25Mg", "quadrupole_coupling_size_MHz": 14.1, "highest_NQR_line_MHz": 3.76}, "Ir": {"Vzz_1e21_V_per_m2": -3.49, "asymmetry": 0.83, "Vzz_axis": "along c", "isotope": "191Ir", "quadrupole_coupling_size_MHz": 68.8, "highest_NQR_line_MHz": 38.2}, "Al": {"Vzz_1e21_V_per_m2": 2.72, "asymmetry": 0.32, "isotope": "27Al", "quadrupole_coupling_size_MHz": 9.64, "highest_NQR_line_MHz": 2.84}}}, "ground_state": {"method": "r²SCAN", "program": "dft", "energy_above_hull_meV_per_atom": 58, "magnetic_order": "none"}, "notes_on_the_results": {"notes": ["At Ir, a coarser mesh of k-points changes the gradient by 9%.", "By Löwdin's projections in the DFT code, Ir's d orbitals hold 8.42 electrons, and dxy + dx²−y² − (dxz + dyz)/2 − dz² is +0.07, with z along the axis of Vzz. These counts move charge from anions to cations, so they compare only between sites with like neighbours, and to about 0.03 electron. A positive imbalance makes Vzz more positive, but uneven p orbitals, which aren't counted, often outweigh it.", "The gradient at Ir is less sure than the known error says.", "At Mg and Al, a coarser mesh of k-points may change the gradient by up to a quarter, or by 0.04 × 10²¹ V/m² where it is small.", "Where the asymmetry is near 1, Vzz's sign and axis say little."]}, "run_times": {"this_property": ["r²SCAN single point with electric field gradients (8 atoms, 2,880 k-points): 2.0 min on 4 vCPUs (Intel Xeon).", "r²SCAN single point with electric field gradients on a coarser k-mesh as a check (8 atoms, 1,512 k-points): 43 s on 4 vCPUs (Intel Xeon).", "r²SCAN single point (8 atoms, 800 k-points): 23 s on 4 vCPUs (AMD EPYC).", "Together these used 12 vCPU-minutes."]}}